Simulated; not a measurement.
{"formula": "Ni3(BO3)2", "space_group": "Pnnm", "property": "the electronic and static permittivities, Born charges and optical vibrations at Γ", "method": {"name": "the dielectric response, starting from the crystal as relaxed in r²SCAN+U (U = 2.4 eV on Ni)", "program": "our DFT code", "run_in": "r²SCAN+U, with HSE06's ε∞", "as_run": ["Our DFT code calculated the vibrations at Γ and the Born charges in r²SCAN+U, from the forces and the Berry phases with atoms moved, for the relaxed crystal, in its magnetic order and averaged over that order's domains. Perturbation theory here doesn't take that functional with spin, so the electronic permittivity is HSE06's, on the same structure. In our tests HSE06's electronic permittivity was 5% below the measured one in MnO, and 7 to 25% below PBEsol+U's in four oxides."], "by_quantity": ["birefringence: HSE06, on the structure from r²SCAN+U, of the electrons alone, at long wavelengths; in size", "electronic permittivity: HSE06, on the structure from r²SCAN+U", "refractive index: HSE06, on the structure from r²SCAN+U, of the electrons alone, at long wavelengths"], "in_general": "Perturbation theory gives the electronic permittivity and, except in most magnets, the Born charges. Where it can't take the ground state's functional, another stands in. Harmonic vibrations give the ions' part. Against measurements, r²SCAN's electronic permittivity was typically 5% off (HSE06's 2%), at worst 31% high or 66% low, and the top frequency 3%. Across 120 crystals, r²SCAN's static permittivity was typically 4% off below 20, and 21% above. Our DFT code gives the electrons' response and force constants. A repeat uses VASP. Our own scripts take slopes where runs give only forces or Berry phases, impose symmetry and sum rules, find the modes, and apply Gonze and Lee's formulas."}, "notes": ["Our DFT code calculated the vibrations at Γ and the Born charges in r²SCAN+U, from the forces and the Berry phases with atoms moved, for the relaxed crystal, in its magnetic order and averaged over that order's domains. Perturbation theory here doesn't take that functional with spin, so the electronic permittivity is HSE06's, on the same structure. In our tests HSE06's electronic permittivity was 5% below the measured one in MnO, and 7 to 25% below PBEsol+U's in four oxides."], "structure": {"cell": {"a": 4.467, "b": 5.408, "c": 8.312}, "sites": [["Ni", "2a", 0, 0, 0], ["Ni", "4f", 0, 0.5, 0.1838], ["B", "4g", 0.4577, 0.254, 0], ["O", "4g", 0.2468, 0.6763, 0], ["O", "8h", 0.2007, 0.702, 0.3598]], "relaxed_in": "r²SCAN+U (U = 2.4 eV on Ni)", "starting_structure": "a measured one from the Crystallography Open Database"}, "values": {"electronic_permittivity": "3.61 (in HSE06, on the structure from r²SCAN+U)", "static_permittivity": 7.3, "refractive_index": "1.899 (in HSE06, on the structure from r²SCAN+U)", "birefringence": "0.056 (in HSE06, on the structure from r²SCAN+U)", "lowest_optical_vibration_at_Γ_in_cm⁻¹": "130 (in r²SCAN+U)", "highest_vibration_at_Γ_without_the_longitudinal_shift_in_cm⁻¹": "1277 (in r²SCAN+U)", "highest_vibration_at_Γ_with_the_longitudinal_shift_in_cm⁻¹": 1405}, "notes_on_the_results": {"notes": ["Electronic permittivity ε∞, with the ions held: 3.73 along a, 3.58 along b and 3.52 along c, with a mean of 3.61. Well below the gap and above the vibrations, the mean gives a refractive index of 1.899, and the birefringence is 0.056.", "Born charges in e, as means over directions: Ni1 +1.98 (principal values +1.38, +2.08 and +2.49), Ni2 +2.19, B +2.28 (principal values +1.25, +2.37 and +3.22), O1 −1.89 (principal values −2.67, −1.73 and −1.27), O2 −1.78 (principal values −2.18, −1.69 and −1.48).", "Static permittivity, with the ions free and the cell held: 7.66 along a, 7.57 along b and 6.62 along c, with a mean of 7.28. Of the 3.68 that the ions add to the mean, 0.76 comes from the vibration at 334 cm⁻¹ (kinetic energy 48% O and 42% Ni), 0.69 from that at 369 cm⁻¹ (49% Ni and 45% O) and 0.65 from that at 325 cm⁻¹ (47% O, 39% Ni and 14% B). The lowest vibration that adds 0.1 or more is at 252 cm⁻¹ (89% Ni), and adds 0.19. The polar vibrations' mean frequency, weighted by what each adds and taken over inverse squares, is 377 cm⁻¹. That leaves out those under 241 cm⁻¹, which together add only 0.09.", "Optical vibrations at Γ, without the longitudinal shift, run from 130 to 1277 cm⁻¹, and number 63. The lowest one's kinetic energy is 57% Ni and 36% O, and the highest one's 74% B and 26% O. With the field that a long polar wave brings, the highest frequency in any direction is 1405 cm⁻¹.", "For comparison, the crystal was relaxed again and calculated wholly in PBEsol, with a U of 6.2 eV on Ni. Its volume there is 0.3% smaller. That gives a mean electronic permittivity of 3.99 and a static one of 7.82, with the lowest vibration at 129 cm⁻¹."]}, "run_times": {"this_calculation": ["Our DFT code, r²SCAN+U finite-difference Γ-point phonons with their ground state (44 atoms, 24 k-points, spin-polarised): 57 min on 16 vCPUs (AMD EPYC).", "Our DFT code, r²SCAN+U single point with Berry-phase polarisation, 34 runs (44 atoms, 45 k-points, spin-polarised): 2.3 to 8.8 min each on 16 vCPUs, summing to 2.8 h.", "Our DFT code, HSE06 single point (44 atoms, 9 k-points, spin-polarised): 2.9 min on 16 vCPUs (AMD EPYC).", "Our DFT code, HSE06 DFPT permittivity and Born charges with their ground state (44 atoms, 9 k-points, spin-polarised): 31 min on 32 vCPUs (Intel Xeon).", "Our DFT code, PBEsol+U single point, 2 runs (44 atoms, spin-polarised): 28 s (24 k-points) and 46 s (120 k-points) on 16 vCPUs (AMD EPYC).", "Our DFT code, PBEsol+U relaxation (44 atoms, 24 k-points, spin-polarised, 6 steps): 63 s on 16 vCPUs (AMD EPYC).", "Our DFT code, PBEsol+U single point with band energies, 3 runs (44 atoms, 120 k-points, spin-polarised): from 47 s (bands at 15 k-points) to 85 s (bands at 71 k-points) on 16 vCPUs (AMD EPYC), summing to 3.1 min.", "Our DFT code, PBEsol+U DFPT Γ-point phonons, permittivity and Born charges with their ground state (44 atoms, 24 k-points, 96-point k-mesh for the field's response in a reduced basis, spin-polarised): 2.0 h on 16 vCPUs (Intel Xeon).", "Together these used 111 vCPU-hours."]}}